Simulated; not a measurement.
{"formula": "SrB2S4", "space_group": "P2_1/c", "property": "point defect", "of": {"defect": "Li on Sr's site"}, "method": {"name": "HSE06 supercell at one k-point, with the atoms held where r²SCAN left them after a search in PBEsol, and corrected for its size", "program": "VASP 6.6.1, with our DFT code for the band gap and the permittivities, and pydefect 0.10.1 for the correction", "known_error": "Only two deep acceptors' levels were checked, which were 0.06 and 0.13 eV deeper than measured; it binds localised holes less deeply than our study in r²SCAN, by up to 2 eV in the widest gaps."}, "notes": ["Charges from +1 to −1 were calculated, in a supercell of 84 atoms whose images lie 10.3 Å apart. There, at one mean-value k-point, away from Γ, VASP relaxed nine defect structures with PBEsol, and then, with r²SCAN, the best at each charge that the defect held. A relaxation stops, often at its first step in the second functional, once it is predicted to gain under 4 meV more in the first or 8 meV in the second, and that gain is counted. One that runs out of steps may have up to 50 meV left. The size correction (after Kumagai and Oba) uses a static permittivity of 8.4 to 10.9 by axis.", "Only the nearest neighbours are listed, so longer bonds may be left out.", "The remaining notes are on the crystal's structure and ground state.", "The gap in r²SCAN is typically 20 to 30% too narrow, by our tests."], "caution": "Some of these results are doubtful; see the notes after them.", "structure": {"cell": {"a": 6.512, "b": 14.204, "c": 6.12, "beta": 109.98}, "sites": [["Sr", "4e", 0.1889, 0.1032, 0.3043], ["B", "4e", 0.2709, 0.7278, 0.8202], ["B", "4e", 0.4657, 0.5839, 0.5689], ["S", "4e", 0.0857, 0.7389, 0.0062], ["S", "4e", 0.2673, 0.0075, 0.8563], ["S", "4e", 0.3708, 0.5998, 0.8301], ["S", "4e", 0.4724, 0.1957, 0.0609]], "relaxed_in": "r²SCAN", "starting_structure": "a measured one from the Crystallography Open Database"}, "values": {"host_band_gap_eV": 3.83, "stable_charges": [0, -1], "further_charges_may_be_stable": true, "transition_levels": [{"charges": "0/-1", "above_valence_band_eV": null, "below_conduction_band_eV": null}]}, "ground_state": {"method": "r²SCAN", "program": "our DFT code", "energy_above_hull_meV_per_atom": 0, "magnetic_order": "none"}, "notes_on_the_results": {"notes": ["VASP then ran HSE06 on three of the defect's structures and on the perfect cell, with the atoms held. Those are the states that were stable in r²SCAN or might become so, and the hybrid hasn't tested any other charge. The valence-band top is the perfect cell's highest level, moved by r²SCAN's step from its k-point to the true top, and the gap of 3.8 eV is HSE06's by our DFT code.", "As the Fermi level rises through the gap, the defect's charge goes from 0 to −1. (0/−1) isn't settled: at a charge of 0, the study in r²SCAN, with self-interaction taken out, traps its hole, and the hybrid binds it less than that study does, and by under 0.6 eV if at all, on a structure from that study. It isn't known whether the defect can turn positive.", "Counting from the valence-band top, the study from r²SCAN's energies, in the same gap, has (0/−1) at 0.53 eV. That study's energy at a charge of 0 isn't plain r²SCAN's, whose self-interaction tends to spread a carrier. The trapped hole's energy is taken from its orbital, as calculated in the same structure without that carrier.", "At a charge of −1, it has 5 S at 2.48 to 2.89 Å, where Sr had 9 S at 2.97 to 3.51 Å (of which 4 S are now 3.84 to 4.18 Å away), and lies 1.1 Å off the site.", "With self-interaction taken out, the study in r²SCAN traps a hole 0.53 eV from the valence-band top, at a charge of 0. Methods can differ by half an eV or more on such a carrier, even on one structure.", "These further numbers aren't settled. A state at a charge of 0 isn't counted, since a carrier is bound less than in r²SCAN with its self-interaction taken out. If it is counted, then by HSE06's own states, at 0 and −1, (0/−1) lies 0.22 eV above the valence-band top.", "No starting structure put a second hole into the first one's distortion, so a state with two may lie lower than any here, which would deepen its level or add one.", "HSE06 often makes so wide a gap too narrow, by a few tenths of an eV or, in the widest, by over 2 eV, so levels may lie further from one edge or both than is given, and one just inside the true gap may be missed."]}, "run_times": {"this_property": ["Our DFT code, r²SCAN single point (28 atoms, 20 k-points): 17 s on 4 vCPUs (AMD EPYC).", "Our DFT code, HSE06 single point with band energies (28 atoms, 12 k-points, bands at 1 k-point): 1.8 min on 16 vCPUs (AMD EPYC).", "Our DFT code, r²SCAN single point with band energies (28 atoms, 40 k-points, bands at 4 k-points): 12 s on 16 vCPUs (AMD EPYC).", "Our DFT code, r²SCAN DFPT Γ-point phonons, permittivity and Born charges with their ground state (28 atoms, 20 k-points, 80-point k-mesh for the density and further k-points of its own for the field's response): 2.5 min on 16 vCPUs (AMD EPYC).", "pydefect, finite-size charge corrections, 20 runs: 2 to 6 s each on 4 vCPUs, summing to 76 s.", "Its runs, timed or not, include those on the perfect crystal, and the semilocal search for the defect's structures."]}}